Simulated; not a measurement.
{"formula": "CsK2TiBr6", "space_group": "P1", "property": "relaxed structure and formation energy", "method": {"name": "r²SCAN+U+rVV10 (U = 1.4 eV on Ti)", "program": "dft", "known_error": "On oxides and halides with a U in our tests, it missed measured formation enthalpies by 0.03 eV per atom and volumes by 2% on average. Its competing phases and elements may have used any of our builds. Put on one zero, their energies agreed within 0.13 meV per atom in nine of ten, but about one magnetic run in fifty ended in another state."}, "notes": ["A learned potential took the relaxation's first steps, and DFT finished it. No distortion of lower symmetry was looked for, except any that an order of spins or orbitals brings, so the crystal may be unstable against one.", "The hull is built from a list of measured and predicted phases of these elements, in the same method. Most of those were relaxed by a learned potential and then loosely by DFT, which in a few left the potential's cell as it was.", "The energies of the metals with a U, and of O₂, F₂ and Cl₂, each have a shift that is fitted to measured formation enthalpies.", "A label such as K1 counts that element's sites, in the structure's order.", "The formation energy is relative to bcc Cs, bcc K, Ti's fitted energy and solid Br₂.", "Our list of phases has no other structure of this formula, so none was compared.", "In our tests on five chlorides and bromides, the gap in r²SCAN with a U was up to 1.5 eV too narrow.", "r²SCAN+U+rVV10 can choose the wrong magnetic order, or give one to a crystal that really has none.", "A U can give moments to a compound with one d electron that really has none, as it does the metal SrVO₃, and VO₂, whose ions really pair.", "With a U, an order of the d orbitals can distort a crystal far more than it really does."], "caution": "Some of these results are doubtful; see the notes after them.", "structure": {"cell": {"a": 7.937, "b": 7.984, "c": 8.222, "alpha": 90.33, "beta": 118.71, "gamma": 119.48}, "sites": [["Cs", "1a", 0, 0, 0], ["K", "1a", 0.5638, 0.2825, 0.8435], ["K", "1a", 0.6051, 0.8063, 0.405], ["Ti", "1a", 0.9738, 0.487, 0.4565], ["Br", "1a", 0.0871, 0.4243, 0.2252], ["Br", "1a", 0.0981, 0.2819, 0.6732], ["Br", "1a", 0.3954, 0.8231, 0.6703], ["Br", "1a", 0.5642, 0.145, 0.2237], ["Br", "1a", 0.8067, 0.6638, 0.2247], ["Br", "1a", 0.8513, 0.5753, 0.6702]], "relaxed_in": "r²SCAN+U+rVV10 (U = 1.4 eV on Ti)", "before_relaxation": {"source": "a calculated one from the Alexandria database", "space_group": "R3", "cell": {"a": 8.105, "c": 21.181}, "sites": [["Cs", "3a", 0, 0, 0], ["K", "3a", 0, 0, 0.2012], ["K", "3a", 0, 0, 0.7159], ["Ti", "3a", 0, 0, 0.5127], ["Br", "9b", 0.0741, 0.389, 0.1108], ["Br", "9b", 0.0764, 0.6681, 0.2544]]}}, "values": {"formation_energy_eV_per_atom": -1.738, "energy_above_hull_meV_per_atom": 77, "band_gap_eV": 1.79, "gap_is_direct": false, "least_direct_gap_eV": 1.81, "density_g_per_cm3": 3.25, "volume_Å3_per_atom": 37.72, "magnetic_order": "ferromagnetic", "kind_of_order_is_decided_in_this_method": false, "net_moment_μB_per_formula_unit": 1.0, "dimensions_of_bonding": 3, "is_polar": true, "nearest_neighbours_Å": {"Ti–Br": 2.6, "K–Br": 3.18, "Cs–Br": 3.42}, "neighbours": {"Cs": "6 Br at 3.42 to 3.64 Å [CsBr₆ octahedron, angles 84 to 102°]", "K1 and K2": "6 Br at 3.18 to 3.40 Å", "Ti": "6 Br (2 at 2.60, 2 at 2.61 and 2 at 2.63 Å) [TiBr₆ octahedron, angles 87 to 95°]", "Br1, Br2, Br3, Br4, Br5 and Br6": "1 Ti at 2.60 to 2.63 Å, 2 K at 3.18 to 3.40 Å and 1 Cs at 3.42 to 3.64 Å"}, "lowest_mixture_of_other_formulas": [{"formula": "Cs3Ti2Br9", "space_group": "Cmc2_1", "share_of_atoms": 0.467, "formation_energy_eV_per_atom": -1.778, "structure_is_by_analogy": true}, {"formula": "KBr", "space_group": "Fm-3m", "share_of_atoms": 0.3, "formation_energy_eV_per_atom": -1.979, "structure_is_from": "the Materials Project"}, {"formula": "K3Ti2Br9", "space_group": "P2_1", "share_of_atoms": 0.233, "formation_energy_eV_per_atom": -1.679, "structure_is_by_analogy": true}], "energy_above_that_mixture_meV_per_atom": 77}, "notes_on_the_results": {"notes": ["The crystal's relaxation began in space group R3 with 10 atoms in the primitive cell, and didn't keep that symmetry.", "The magnetic order is undecided, since the lowest states are too close to rank with confidence. The spins lie 7.9 Å or more apart and hardly couple, so they would be paramagnetic at all but the lowest temperatures.", "The gap depends on the order: in r²SCAN+U+rVV10 and on the same k-points, another state, with opposed spins and no net moment, has a gap that is 0.06 eV wider.", "Occupations of the d shells' natural orbitals, out of 1 for each spin, with U = 1.4 eV on Ti: Ti, majority 0.99, 0.28, 0.25, 0.10, 0.09 and minority 0.24, 0.22, 0.08 × 2, 0.06.", "The electrons with a U may settle in several states, and this is the lowest that a search found in this cell. The orbitals with a U have less symmetry than the starting structure, and the atoms were free to follow.", "The band gap is indirect, from the zone-boundary point k = (0.5, −0.5, 0) to Γ. Both edges of the gap belong to the majority spin. The least direct gap within one spin lies at the zone-boundary point k = (0.5, −0.5, 0). Here k is in the reciprocal axes of the conventional cell."]}, "run_times": {"relaxation_and_ground_state": ["The learned potential PET-MAD, first guess at the structure, which DFT may not use (10 atoms): 19 s on 4 vCPUs (Intel Xeon).", "r²SCAN+U+rVV10 single point, 3 runs (10 atoms, 3×3×3 k-mesh): from 27 s to 66 s (both of those: spin-polarised) on 4 vCPUs (Intel Xeon), summing to 2.0 min.", "r²SCAN+U+rVV10 single point, 18 runs (spin-polarised): from 7 s (10 atoms, 36 k-points, light settings) to 25 s (20 atoms, 18 k-points, light settings) on 16 vCPUs, summing to 5.0 min.", "r²SCAN+U+rVV10 search for the lowest filling of the orbitals, 3 runs (10 atoms, spin-polarised, light settings): from 43 s (8 k-points) to 11 min (2×2×2 k-mesh) on 4 vCPUs (Intel Xeon), summing to 20 min.", "r²SCAN+U+rVV10 relaxation, 6 runs (spin-polarised): from 26 s (10 atoms, 3×3×3 k-mesh, 2 steps) to 2.0 min (20 atoms, 72 k-points, 2 steps) on 16 vCPUs, summing to 6.4 min.", "r²SCAN+U+rVV10 single point with band energies, 2 runs (10 atoms, 144 k-points, spin-polarised): 42 s (bands at 36 k-points) and 43 s (bands at 125 k-points) on 16 vCPUs (Intel Xeon).", "Together these used 4.9 vCPU-hours."]}}